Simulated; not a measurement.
{"formula": "Rh12IrPt3", "space_group": "P4/mmm", "property": "relaxed structure and formation energy", "method": {"name": "r²SCAN", "program": "dft", "known_error": "On alloys and other crystals with few anions or none in our tests, it missed measured formation enthalpies by 0.05 eV per atom and volumes by 1.5% on average. Its competing phases and elements may have used any of our builds. Put on one zero, their energies agreed within 0.13 meV per atom in nine of ten, but about one magnetic run in fifty ended in another state."}, "notes": ["A learned potential took the relaxation's first steps, and DFT finished it. No distortion of lower symmetry was looked for, except any that an order of spins or orbitals brings, so the crystal may be unstable against one.", "The values with spin–orbit coupling rest on a further run, with no atom moved. All the others leave it out.", "The hull is built from a list of measured and predicted phases of these elements, in the same method. Most of those were relaxed by a learned potential and then loosely by DFT, which in a few left the potential's cell as it was.", "In our tests the cohesive energies of 22 transition metals missed by 0.4 eV per atom on average, and a compound carries its elements' errors in proportion.", "The states at the Fermi level are averaged over about 0.1 eV.", "A label such as Rh1 counts that element's sites, in the structure's order.", "The formation energy is relative to fcc Rh, fcc Ir and fcc Pt.", "Our list of phases has no other structure of this formula, so none was compared."], "structure": {"cell": {"a": 3.828, "c": 15.325}, "sites": [["Rh", "1a", 0, 0, 0], ["Rh", "1b", 0, 0, 0.5], ["Rh", "2g", 0, 0, 0.2488], ["Rh", "4i", 0, 0.5, 0.1223], ["Rh", "4i", 0, 0.5, 0.375], ["Ir", "1c", 0.5, 0.5, 0], ["Pt", "1d", 0.5, 0.5, 0.5], ["Pt", "2h", 0.5, 0.5, 0.2499]], "relaxed_in": "r²SCAN", "before_relaxation": {"source": "a calculated one from the Alexandria database", "space_group": "P4/mmm", "cell": {"a": 3.865, "c": 15.485}, "sites": [["Rh", "1a", 0, 0, 0], ["Rh", "1b", 0, 0, 0.5], ["Rh", "2g", 0, 0, 0.2488], ["Rh", "4i", 0, 0.5, 0.1224], ["Rh", "4i", 0, 0.5, 0.375], ["Ir", "1c", 0.5, 0.5, 0], ["Pt", "1d", 0.5, 0.5, 0.5], ["Pt", "2h", 0.5, 0.5, 0.2498]]}}, "values": {"formation_energy_eV_per_atom": -0.023, "energy_above_hull_meV_per_atom": 3, "cohesive_energy_eV_per_atom": 5.61, "band_gap_eV": 0.0, "states_at_fermi_level_per_eV_per_atom": 1.35, "unenhanced_sommerfeld_coefficient_mJ_per_K2_per_mol_of_atoms": 3.17, "density_g_per_cm3": 14.88, "volume_Å3_per_atom": 14.03, "magnetic_order": "none", "formation_energy_with_spin_orbit_eV_per_atom": -0.031, "band_gap_with_spin_orbit_eV": 0.0, "states_at_fermi_level_with_spin_orbit_per_eV_per_atom": 1.34, "dimensions_of_bonding": 3, "is_polar": false, "nearest_neighbours_Å": {"Rh–Ir": 2.68, "Rh–Rh": 2.68, "Rh–Pt": 2.71}, "neighbours": {"Rh1": "8 Rh at 2.68 Å and 4 Ir at 2.71 Å [cuboctahedron]", "Rh2, Rh3 and Rh5": "4 Pt at 2.71 Å and 8 Rh at 2.71 to 2.72 Å [cuboctahedron]", "Rh4": "8 Rh (2 at 2.68, 4 at 2.71 and 2 at 2.72 Å), 2 Ir at 2.68 Å and 2 Pt at 2.74 Å [cuboctahedron]", "Ir": "12 Rh (8 at 2.68 and 4 at 2.71 Å) [cuboctahedron]", "Pt1 and Pt2": "12 Rh at 2.71 to 2.74 Å [cuboctahedron]"}, "shortest_distances_of_other_pairs_Å": {"Ir–Ir": 3.83, "Pt–Pt": 3.83, "Ir–Pt": 3.83}, "lowest_mixture_of_other_formulas": [{"formula": "Rh3Pt", "space_group": "I4/mmm", "share_of_atoms": 0.5, "formation_energy_eV_per_atom": -0.023, "structure_is_from": "the Materials Project"}, {"formula": "Rh6IrPt", "space_group": "P4/mmm", "share_of_atoms": 0.5, "formation_energy_eV_per_atom": -0.029, "structure_is_from": "OQMD"}], "energy_above_that_mixture_meV_per_atom": 3}, "notes_on_the_results": {"notes": ["The relaxed crystal is itself among the listed phases, one from Alexandria.", "No lower state came from starting with parallel or opposed spins."]}, "run_times": {"relaxation_and_ground_state": ["The learned potential PET-MAD, first guess at the structure, which DFT may not use (16 atoms): 13 s on 4 vCPUs (AMD EPYC).", "r²SCAN single point, 3 runs (16 atoms): from 18 s (196 k-points, light settings) to 87 s (36 k-points, spin-polarised) on 4 vCPUs (Intel Xeon), summing to 2.1 min.", "r²SCAN single point, 19 runs: from 6 s (16 atoms, 243 k-points, spin-polarised, light settings) to 45 s (32 atoms, 98 k-points, spin-polarised, light settings) on 16 vCPUs, summing to 6.0 min.", "r²SCAN relaxation (16 atoms, 196 k-points, 4 steps): 6 s on 16 vCPUs (AMD EPYC).", "r²SCAN single point with band energies (16 atoms, 200 k-points, bands at 111 k-points): 25 s on 16 vCPUs (Intel Xeon).", "r²SCAN single point with density of states (16 atoms, 98 k-points, 784-point k-mesh for the density of states): 20 s on 16 vCPUs (Intel Xeon).", "r²SCAN+SOC single point with density of states (16 atoms, 98 k-points, 784-point k-mesh for the density of states): 32 s on 16 vCPUs (AMD EPYC).", "Together these used 2.1 vCPU-hours."]}}